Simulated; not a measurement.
{"formula": "SrAu3Ga", "space_group": "P6_3/mmc", "property": "Mössbauer parameters", "of": {"nucleus": "197Au"}, "method": {"name": "r²SCAN", "program": "dft", "known_error": "Those of linear gold(I) were 11 to 38% too small, and those of square-planar gold(III) up to 1.9 mm/s off, most of all where the measured one is near zero."}, "notes": ["Spin–orbit coupling is left out, which can move the gradients at and beside Au. In our tests it moved some heavy elements' by next to nothing, and Bi's in Bi₂Se₃ by over half.", "The line was fitted to shifts from −1.47 to +2.45 mm/s, so one outside that range may be further off."], "caution": "The crystal's structure or ground state is in some doubt; see the notes after the results.", "structure": {"cell": {"a": 6.611, "c": 5.815}, "sites": [["Sr", "2c", "1/3", "2/3", 0.25], ["Au", "6h", 0.8078, 0.6156, 0.25], ["Ga", "2a", 0, 0, 0]], "relaxed_in": "r²SCAN", "starting_structure": "a calculated one from the Alexandria database"}, "values": {"sites": {"Au": {"isomer_shift_mm_per_s": null, "quadrupole_splitting_mm_per_s": -2.83, "Vzz_1e21_V_per_m2": -26.4, "asymmetry": 0.24, "Vzz_axis": "at right angles to c"}}}, "ground_state": {"method": "r²SCAN", "program": "dft", "energy_above_hull_meV_per_atom": 33, "magnetic_order": "none"}, "notes_on_the_results": {"notes": ["The parameters are for atoms at rest. Velocities are for the γ ray of 77.3 keV. The splitting has the sign of eQVzz, for the ground level's tabulated quadrupole moment Q of +547 mb (Stone, IAEA, INDC(NDS)-0833, 2021).", "At Au the isomer shift comes out as +4.83 mm/s.", "By Löwdin's projections in the DFT code, Au's d orbitals hold 9.68 electrons, and dxy + dx²−y² − (dxz + dyz)/2 − dz² is +0.07, with z along the axis of Vzz. These counts move charge from anions to cations, so they compare only between sites with like neighbours, and to about 0.03 electron. A positive imbalance makes Vzz more positive, but uneven p orbitals, which aren't counted, often outweigh it.", "The isomer shift is against a source in Pt, from the density at the nucleus by a straight line that is fitted to the measured shifts of 12 sites. It misses those by nearly a fifth of their range, so the shift isn't given as a value.", "The remaining notes are on the crystal's structure and ground state.", "Another structure of this formula, one from Alexandria in space group I4mm, lies 10 meV per atom below the crystal."]}, "run_times": {"this_property": ["r²SCAN single point with electric field gradients (10 atoms, 2,058 k-points): 33 s on 4 vCPUs (AMD EPYC).", "r²SCAN single point with electric field gradients on a coarser k-mesh as a check (10 atoms, 1,100 k-points): 32 s on 4 vCPUs (Intel Xeon).", "r²SCAN single point (10 atoms, 576 k-points): 47 s on 4 vCPUs (Intel Xeon).", "Together these used 7.5 vCPU-minutes."]}}